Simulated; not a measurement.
{"kind": "a ferroelectric domain wall's energy and its barrier to moving", "material": "BeO", "phase": "wurtzite (P6₃mc), whose non-polar parent has flat hexagonal layers. That phase is assumed, and needn't be the stable one, nor switch in practice", "condition": "a bulk crystal strained across its polar axis, by +2% in both directions, with c relaxed, as in a film", "wall": "180° wall on (11-20), the armchair inversion boundary", "method": "Plane-wave PAW DFT at 0 K, with no applied field and no zero-point energy, in our DFT code, whose builds are named with the runs below. The main method is r²SCAN+rVV10, on whose forces the structures were relaxed. The periodic cell has 60 sites and two walls, and is 21 Å long. Its first two vectors are the single domain's, and its third was free, under that domain's own stress, so that the energies are enthalpies. The two domains were joined at a plane and relaxed, from 3 starts. The learned potential PET-MAD then relaxed 15 shaken or shifted copies of one wall, and found no other low form that passed our tests. The step is a climbing elastic band of 7 images, on which one wall moves by 1.37 Å to its next like place, everywhere at once. PET-MAD relaxed 4 starting paths, and DFT 1 of them, with steps that the potential proposed. All that was done again in r²SCAN and PBEsol, each from its own relaxed crystal. The values in LDA and HSE06 are single points on the main method's structures, stretched to each one's own lattice, which tend to agree better than separate relaxations would. Our DFT code's energies are on a 4×4×1 k-mesh through Γ, where the relaxations had it shifted, at a cutoff of 540 eV (510 in HSE06). Its search for lower electronic states was on for each of those points, which were closed shells, without spin. A real wall moves far more easily, by small nuclei and with the help of heat.", "numerical_checks": "In a few early wurtzites and PbTiO₃, VASP's wall energies and barriers on the same structures lay within 3% of these. In 19 walls a search three times as wide changed no energy by over 0.1%, and lowered no barrier by over 3.4 mJ/m² (7%). In short cells of 17 wurtzites and PbTiO₃ the RPA's wall energies lay 3 to 14% over r²SCAN's, and its barriers within 9%. In AgI, CuI and CuBr its energies were 25 to 290% higher, and its barriers up to 41%. In nine fluorites its energies lay within 3%, but for the Pbca wall's, which were about 10 mJ/m² (35 to 71%) lower, and its barriers were up to 54% higher. In longer cells GaN's values moved by under 1%, and the energy and barrier of PbTiO₃'s 90° wall by 1.5 and 11%.", "series": ["The 180° wall on (11-20), the armchair inversion boundary, in bulk BeO that is strained across its polar axis, changing the biaxial strain"], "lab_check": "No measured barrier or binding energy was found, nor any directly measured wall energy, so those are unchecked. The main method met five of six marks on walls' structure and gap, which were set beforehand. At GaN's (10-10) wall one domain's Ga layers lie 7.5 pm along c from the other's N layers, against a measured 8 ± 1 (7% less), and the wall expands by 4.7 pm, against 0 ± 4, which is the miss (1.7% of the planes' spacing; Labat et al., doi:10.1021/acsnano.5b03857). That plane is lower than (11-20), as is seen. The gap there is unchanged within 0.4%, where luminescence suggests a fall of 0.55% (arXiv:1607.04036). That met its mark only barely, so small changes of a gap shouldn't be trusted. In GaN with 31% Sc, the steps between facing columns are 2% larger for the metals, and 15% smaller for N, than those imaged in a film that its authors modelled at that share (arXiv:2312.08645).", "wall_energy_mJ_per_m2": {"r²SCAN+rVV10": 239.8, "r²SCAN": 224.9, "PBEsol": 231.1, "LDA": 258.5, "HSE06": 216.0}, "barrier_to_one_step_mJ_per_m2": {"r²SCAN+rVV10": 269.7, "r²SCAN": 268.7, "PBEsol": 251.8, "LDA": 272.9, "HSE06": 269.5}, "agreement": "The methods agree on the sign of the wall's energy, and span 16% of the largest value. The methods agree on the sign of the barrier, and span 8% of the largest value.", "frame": "The wall lies in the xy plane, with the domain A above it and B below, and a step moves it upwards, so that B grows. From the non-polar parent, A's cations are shifted against its anions towards +x, and B's towards −x, and at a 90° wall both towards +z as well. A row is a line of atoms along x.", "in_r²SCAN+rVV10": {"single_domain": {"lattice_Å": {"a": 2.741, "c": 4.333}, "tensile_stress_GPa": {"a": 10.3, "c": 0.0}, "change_of_polarisation_as_the_wall_passes_by_Berry_phases_µC_per_cm2": 237.6}, "expansion_across_the_wall_pm": 3, "offset_of_A's_cation_lattice_from_B's_along_x_and_y_pm": [68, 0], "rows_across_the_wall": {"columns": "element, height above the wall (Å), shift along x (Å) from the middle of its three anions in the basal plane and the two along c", "rows": ["Be -4.8 -0.519", "Be -4.8 -0.519", "Be -3.4 -0.520", "Be -3.4 -0.520", "Be -2.1 -0.522", "Be -2.1 -0.522", "Be -0.7 -0.441", "Be -0.7 -0.441", "Be 0.7 0.441", "Be 0.7 0.441", "Be 2.1 0.522", "Be 2.1 0.522", "Be 3.4 0.520", "Be 3.4 0.520", "Be 4.8 0.519", "Be 4.8 0.519"]}, "bonds_and_charges": {"about": "An ion's neighbours are the counter-ions within 1.27 times the mean of its three shortest bonds.", "in_a_domain": {"Be": {"ions_by_number_of_neighbours": {"4": 2}, "shortest_mean_longest_bond_Å": [1.647, 1.661, 1.666], "least_and_most_Bader_charge": [1.76, 1.76]}, "O": {"least_and_most_Bader_charge": [-1.76, -1.76]}}, "within_2.9_Å_of_the_wall": {"Be": {"ions_by_number_of_neighbours": {"4": 8}, "shortest_mean_longest_bond_Å": [1.631, 1.655, 1.672], "least_and_most_Bader_charge": [1.76, 1.76]}, "O": {"least_and_most_Bader_charge": [-1.76, -1.76]}}, "the_same_at_the_top_of_the_step": {"Be": {"ions_by_number_of_neighbours": {"3": 1, "4": 7}, "shortest_mean_longest_bond_Å": [1.605, 1.65, 1.701], "least_and_most_Bader_charge": [1.76, 1.77]}, "O": {"least_and_most_Bader_charge": [-1.77, -1.75]}}}, "step": {"wall's_area_in_the_cell_Å2": 20.6, "images'_energies_meV": [0, 132, 302, 346, 261, 346, 303, 132, 0], "share_of_the_step's_dipole_by_formal_charges": [0.0, 0.11, 0.23, 0.32, 0.5, 0.68, 0.77, 0.89, 1.0], "furthest_move": "Be, by 0.66 Å", "order": "The cell's 2 moving rows go one after another.", "field_that_would_tilt_every_image_below_the_start_to_first_order_MV_per_cm": 32.0}}, "in_r²SCAN": {"lattice_Å": {"a": 2.745, "c": 4.339}, "tensile_stress_GPa": {"a": 10.2, "c": 0.0}, "change_of_polarisation_as_the_wall_passes_by_Berry_phases_µC_per_cm2": 237.2}, "in_PBEsol": {"lattice_Å": {"a": 2.746, "c": 4.337}, "tensile_stress_GPa": {"a": 9.7, "c": 0.0}, "change_of_polarisation_as_the_wall_passes_by_Berry_phases_µC_per_cm2": 235.9}, "band_edges": {"about": "On the k-mesh, with the potentials lined up in the middles of the domains.", "r²SCAN+rVV10": {"gap_of_a_single_domain_eV": 8.095, "gap_of_the_cell_with_walls_eV": 7.994, "shifts_of_its_valence_and_conduction_edges_eV": [0.07, -0.03]}, "HSE06": {"gap_of_a_single_domain_eV": 9.207, "gap_of_the_cell_with_walls_eV": 9.113, "shifts_of_its_valence_and_conduction_edges_eV": [0.07, -0.03]}}, "structure_in_r²SCAN+rVV10": {"about": "The atoms within 5.5 Å of the plane where the domains were joined, in Å.", "cell": [[4.333, 0.0, 0.0], [0.0, 4.747, 0.0], [0.0, 2.374, 20.613]], "atoms": ["Be -0.349 3.877 -4.808", "Be 1.818 0.714 -4.808", "O 0.170 0.713 -4.808", "O 2.337 3.878 -4.808", "Be -0.350 1.504 -3.439", "Be 1.817 3.086 -3.439", "O 0.170 3.087 -3.438", "O 2.337 1.504 -3.438", "Be -0.351 3.879 -2.061", "Be 1.816 0.711 -2.061", "O 0.173 0.710 -2.065", "O 2.339 3.880 -2.065", "Be -0.342 1.525 -0.722", "Be 1.824 3.065 -0.722", "O 0.167 3.074 -0.716", "O 2.334 1.516 -0.716", "Be 0.328 3.899 0.728", "Be 2.494 0.692 0.728", "O -0.182 0.701 0.722", "O 1.985 3.890 0.722", "Be 0.337 1.506 2.067", "Be 2.503 3.085 2.067", "O -0.187 3.084 2.070", "O 1.980 1.507 2.070", "Be 0.335 3.878 3.445", "Be 2.502 0.713 3.445", "O -0.184 0.713 3.444", "O 1.982 3.877 3.444", "Be 0.335 1.504 4.813", "Be 2.501 3.087 4.813", "O -0.185 3.086 4.813", "O 1.982 1.504 4.813"]}, "run_times": ["r²SCAN+rVV10 relaxation of the unit cell in our DFT code, with starts or steps proposed by the learned potential PET-MAD, and its Berry phases, 2 runs (4 atoms): 26 to 38 s each on 8 vCPUs (AMD EPYC).", "r²SCAN+rVV10 relaxations and elastic bands of a clean wall in our DFT code, with starts or steps proposed by the learned potential PET-MAD (60 atoms): 298 s on 16 vCPUs (AMD EPYC).", "r²SCAN+rVV10 single points in our DFT code, with a search for lower electronic states (60 atoms): 19 s on 16 vCPUs (AMD EPYC).", "LDA relaxation of the unit cell in our DFT code, with starts or steps proposed by the learned potential PET-MAD, and its Berry phases, 2 runs (4 atoms): 24 to 32 s each on 8 vCPUs (AMD EPYC).", "LDA single points in our DFT code, with a search for lower electronic states (60 atoms): 11 s on 16 vCPUs (AMD EPYC).", "HSE06 relaxation of the unit cell in our DFT code, with starts or steps proposed by the learned potential PET-MAD, 2 runs (4 atoms): 17 to 18 s each on 8 vCPUs (AMD EPYC).", "HSE06 single points in our DFT code, with a search for lower electronic states (60 atoms): 18 s on one H200.", "r²SCAN relaxation of the unit cell in our DFT code, with starts or steps proposed by the learned potential PET-MAD, and its Berry phases, 2 runs (4 atoms): 23 to 28 s each on 8 vCPUs (AMD EPYC).", "r²SCAN relaxations and elastic bands of a clean wall in our DFT code, with starts or steps proposed by the learned potential PET-MAD (60 atoms): 384 s on 16 vCPUs (AMD EPYC).", "r²SCAN single points in our DFT code, with a search for lower electronic states (60 atoms): 16 s on 16 vCPUs (AMD EPYC).", "PBEsol relaxation of the unit cell in our DFT code, with starts or steps proposed by the learned potential PET-MAD, and its Berry phases, 2 runs (4 atoms): 20 to 27 s each on 8 vCPUs (AMD EPYC).", "PBEsol relaxations and elastic bands of a clean wall in our DFT code, with starts or steps proposed by the learned potential PET-MAD (60 atoms): 176 s on 16 vCPUs (AMD EPYC).", "PBEsol single points in our DFT code, with a search for lower electronic states (60 atoms): 22 s on 16 vCPUs (AMD EPYC)."]}